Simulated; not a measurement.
{"formula": "Gd6WO12", "space_group": "R-3", "property": "Raman spectrum", "method": {"name": "harmonic modes at Γ, from force constants by displacements in r²SCAN, and Raman tensors by perturbation theory in PBEsol, with Placzek's formula for a powder's areas at 532 nm and 300 K, off resonance", "program": "The DFT code, with our own scripts for the modes, their symmetries and their areas", "known_error": "In our tests on 11 magnets with a gap, ten of them with a U, half of 62 measured Raman lines were met within 1.2%, and nine in ten within 3.8%."}, "notes": ["Strongest means of largest area. Widths aren't calculated, and a narrow line may stand taller.", "At third order the DFT code takes a magnet only in a GGA without a U, whose gap is usually far too narrow, and the response may then be several times too large. So the lines' areas, the permittivity and any longitudinal frequency are unsettled, and nothing that rests on them counts as a value.", "Only a few kinds of bond are examined in naming a mode's motion, so it may also stretch others.", "Scattering by magnons is left out.", "The values leave out spin–orbit coupling.", "The remaining notes are on the crystal's structure and ground state.", "In a wide-gap oxide of Ti, V, Nb, Ta, Mo or W, the gap in r²SCAN is typically 0 to 15% below the measured edge of absorption, by our tests.", "With spin–orbit coupling a gap in r²SCAN is usually too narrow, so it needn't be nearer the real one than the gap without.", "r²SCAN can choose the wrong magnetic order, or give one to a crystal that really has none."], "caution": "Some of these results are doubtful; see the notes after them.", "structure": {"cell": {"a": 9.896, "c": 9.472}, "sites": [["Gd", "18f", 0.044, 0.2558, 0.6448], ["W", "3a", 0, 0, 0], ["O", "18f", 0.0339, 0.2242, 0.4013], ["O", "18f", 0.0386, 0.1808, 0.8893]], "relaxed_in": "r²SCAN", "starting_structure": "a calculated one from the Materials Project"}, "values": {"lines_allowed_by_symmetry": 18, "strongest_line_cm-1": null, "strongest_line_percent_of_area": null, "strongest_line_efficiency_1e-9_per_cm_per_sr": null, "total_efficiency_1e-9_per_cm_per_sr": null, "lines": [{"frequency_cm-1": 85, "symmetry": "Eg", "area_percent_of_strongest": null, "kinetic_energy_and_motion": "Gd 95%"}, {"frequency_cm-1": 110, "symmetry": "Ag", "area_percent_of_strongest": null, "kinetic_energy_and_motion": "Gd 98%"}, {"frequency_cm-1": 124, "symmetry": "Eg", "area_percent_of_strongest": null, "kinetic_energy_and_motion": "Gd 97%"}, {"frequency_cm-1": 127, "symmetry": "Ag", "area_percent_of_strongest": null, "kinetic_energy_and_motion": "Gd 97%"}, {"frequency_cm-1": 163, "symmetry": "Ag", "area_percent_of_strongest": null, "kinetic_energy_and_motion": "Gd 86%"}, {"frequency_cm-1": 190, "symmetry": "Eg", "area_percent_of_strongest": null, "kinetic_energy_and_motion": "Gd 55%, O 45%"}, {"frequency_cm-1": 232, "symmetry": "Eg", "area_percent_of_strongest": null, "kinetic_energy_and_motion": "O 56%, Gd 44%"}, {"frequency_cm-1": 237, "symmetry": "Ag", "area_percent_of_strongest": null, "kinetic_energy_and_motion": "O 84%, Gd 16%; turns WO₆ groups"}, {"frequency_cm-1": 325, "symmetry": "Eg", "area_percent_of_strongest": null, "kinetic_energy_and_motion": "O 96%; stretches Gd–O"}, {"frequency_cm-1": 338, "symmetry": "Ag", "area_percent_of_strongest": null, "kinetic_energy_and_motion": "O 100%; stretches Gd–O"}, {"frequency_cm-1": 364, "symmetry": "Eg", "area_percent_of_strongest": null, "kinetic_energy_and_motion": "O 96%; stretches Gd–O"}, {"frequency_cm-1": 407, "symmetry": "Ag", "area_percent_of_strongest": null, "kinetic_energy_and_motion": "O 100%; bends WO₆ groups"}, {"frequency_cm-1": 430, "symmetry": "Eg", "area_percent_of_strongest": null, "kinetic_energy_and_motion": "O 99%; bends WO₆ groups"}, {"frequency_cm-1": 438, "symmetry": "Ag", "area_percent_of_strongest": null, "kinetic_energy_and_motion": "O 99%; stretches Gd–O"}, {"frequency_cm-1": 505, "symmetry": "Ag", "area_percent_of_strongest": null, "kinetic_energy_and_motion": "O 99%; stretches Gd–O"}, {"frequency_cm-1": 557, "symmetry": "Eg", "area_percent_of_strongest": null, "kinetic_energy_and_motion": "O 100%; stretches Gd–O"}, {"frequency_cm-1": 631, "symmetry": "Eg", "area_percent_of_strongest": null, "kinetic_energy_and_motion": "O 99%; stretches Gd–O"}, {"frequency_cm-1": 784, "symmetry": "Ag", "area_percent_of_strongest": null, "kinetic_energy_and_motion": "O 100%; stretches W–O symmetrically"}], "optical_modes_by_where_symmetry_allows_them": {"Raman": "9Ag + 9Eg", "infrared": "9Au + 9Eu"}, "mean_electronic_permittivity_in_PBEsol": null}, "ground_state": {"method": "r²SCAN", "program": "dft", "energy_above_hull_meV_per_atom": 0, "magnetic_order": "antiferromagnetic"}, "notes_on_the_results": {"notes": ["By the unsettled areas, the line of largest area, at 784 cm⁻¹ and of symmetry Ag, has an efficiency of 325 × 10⁻⁹ per cm and steradian, and 26% of the area of all the lines. Together, they have 1270 × 10⁻⁹ per cm and steradian.", "In the vibration at 784 cm⁻¹, with the largest move of an atom taken as 0.1 Å, the first-order changes of length include +0.10 Å for W–O (1.94 Å long) and −0.08 to 0.00 Å for Gd–O (2.22 to 2.47 Å long, and changing most at 2.42).", "For the three strongest lines by the unsettled areas, the sites with at least 15% of the kinetic energy are: O2 (100%) in the Ag line at 784 cm⁻¹; O1 (87%) in the Eg line at 325 cm⁻¹; O1 (92%) in the Eg line at 364 cm⁻¹. An element's sites are numbered in the structure's order.", "With a least direct gap of only 2.90 eV in PBEsol, the Raman strengths are rough, and in our test a gap of 1.2 eV gave ZnO the wrong strongest line. They grow fast as a gap narrows, so any error in the gap shows in them, and a laser of 2.33 eV that is near the real gap, or above it, gives other strengths, by resonance.", "A separate calculation of its harmonic spectrum, by frozen waves, found no imaginary mode at its own wavevectors."]}, "run_times": {"this_property": ["r²SCAN finite-difference Γ-point phonons with their ground state (19 atoms, 54 k-points, spin-polarised): 28 s on one H100 GPU.", "PBEsol single point (19 atoms, 54 k-points, spin-polarised): 31 s on 4 vCPUs (Intel Xeon).", "PBEsol single point (19 atoms, 160 k-points, spin-polarised): 35 s on 16 vCPUs (Intel Xeon).", "PBEsol DFPT Raman tensors and χ⁽²⁾ with their ground state (19 atoms, 4×4×4 k-mesh, 4×4×4 k-mesh for the field's response in a reduced basis, spin-polarised): 33 min on 16 vCPUs (Intel Xeon).", "PBEsol single point with band energies, 3 runs (19 atoms, 160 k-points, spin-polarised): from 17 s (bands at 45 k-points) to 47 s (bands at 15 k-points) on 16 vCPUs, summing to 1.9 min.", "Together these used 9.4 vCPU-hours and 28 s of an H100."]}}